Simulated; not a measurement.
{"formula": "EuCd11", "space_group": "I4_1/amd", "property": "orbital make-up of the electronic states", "method": {"name": "r²SCAN, with Löwdin's projections of the states", "program": "our DFT code", "known_error": "In our tests on 61 crystals, our DFT code and VASP agreed within 0.05 eV on a centre and 1 point on a share nine times in ten, but another choice of orbitals often changes a share by 10 to 60% of itself, and typically moves a centre by 0.1 eV, or by 0.3 for an early metal's d and 0.7 for a metal's p."}, "notes": ["Our DFT code projects the states on free atoms' orbitals, made orthogonal by Löwdin's method, and our own script averages over energy, so counts and shares are approximate.", "A shell's centre is the mean energy of the middle 80% of its filled states, over all its element's atoms, and its marks are the means around their 10% and 90% points. Its count includes its share of the bonds, so a formally empty shell has one too.", "In our tests against measurement (in arXiv:1505.05245 and arXiv:2007.11150), r²SCAN put the d states of Zn and Cd 1.6 to 3.2 eV too high.", "Energies are from the Fermi level, and states are counted down to −12 eV, or −17 for Eu 5d and Cd 4d. A shell may have gaps between its marks, so its centre is a mean and needn't be a level. Weight in a distant band can pull a mark far out, and the centre too.", "Densities of states are of both spins, and are converged to about 5%, except beside narrow peaks and in dips. Those at the Fermi level are averaged over about 0.1 eV, so beside a steep edge they take in its tail.", "The d shell of Eu is wide enough to take in part of the neighbours' states, so its weight in the filled states and at the Fermi level can be too high.", "These states are calculated without spin–orbit coupling, which would split Eu 4f.", "The remaining notes are on the crystal's structure and ground state.", "r²SCAN puts Eu's filled 4f levels too high, which narrows the gap of a compound of divalent Eu or closes it, and its volume can be 5% too small.", "r²SCAN can choose the wrong magnetic order in a metal."], "caution": "Some of these results are doubtful; see the notes after them.", "values": {"filled_shells": {"Eu 5d": {"electrons_per_atom": 2.3, "centre_eV": -2.16, "lower_mark_eV": -6.4, "upper_mark_eV": -0.4}, "Eu 4f": {"electrons_per_atom": 6.9, "centre_eV": -0.49, "lower_mark_eV": -0.6, "upper_mark_eV": -0.4}, "Cd 4d": {"electrons_per_atom": 10.0, "centre_eV": -9.49, "lower_mark_eV": -10.2, "upper_mark_eV": -8.9}}, "states_at_the_fermi_level_per_eV_per_atom": 0.23, "mean_states_per_eV_per_atom_in_ranges_from_the_fermi_level": {"−1.5 to 0 eV": 0.71, "−0.3 to 0 eV": 0.25, "0 to 0.3 eV": 0.24, "0 to 1.5 eV": 0.31}, "shares_at_the_fermi_level_percent": {"Eu 5d": 19, "Eu 4f": 5, "Cd 4d": 1, "the rest": 74}, "states_at_the_fermi_level_per_eV_per_atom_of_its_element": {"Eu 5d": 0.53, "Eu 4f": 0.15, "Cd 4d": 0.004}}, "structure": {"origin_choice": 2, "cell": {"a": 11.944, "c": 7.671}, "sites": [["Eu", "4a", 0, 0.75, 0.125], ["Cd", "4b", 0, 0.25, 0.375], ["Cd", "8d", 0, 0, 0.5], ["Cd", "32i", 0.1205, 0.047, 0.1734]], "relaxed_in": "r²SCAN", "starting_structure": "a calculated one from the Materials Project"}, "ground_state": {"method": "r²SCAN", "program": "our DFT code", "energy_above_hull_meV_per_atom": 12, "magnetic_order": "ferromagnetic", "kind_of_order_is_decided_in_this_method": false}, "notes_on_the_results": {"notes": ["Within 1.5 eV of the Fermi level the density of states, per eV and atom and averaged over about 0.1 eV, is highest (2.94) at −0.50 eV. It stays above half of that from −0.58 to −0.38 eV. Within 1.5 eV of the Fermi level it is lowest (0.22) at +0.05 eV.", "The rest of the states lies in shells that aren't named, such as most elements' outer s, or in no orbital, as between the atoms. At the Fermi level it is so large that the named shells are a poor description. Most metals' empty p shells aren't projected on, so their neighbours' counts and shares take in part of that weight.", "The remaining notes are on the crystal's structure and ground state.", "The crystal lies 12 meV per atom above another structure of this formula, one built by analogy with a form of PrCd₁₁, in space group Pm-3m.", "The magnetic order is undecided, since the lowest states are too close to rank with confidence."]}, "run_times": {"this_property": ["Our DFT code, r²SCAN single point with density of states (24 atoms, 6×6×6 k-mesh, 10×10×10 k-mesh for the density of states, spin-polarised): 9.4 min on 16 vCPUs (Intel Xeon)."]}}